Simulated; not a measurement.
{"formula": "BaLa2Sb2", "space_group": "P4/mbm", "property": "relaxed structure and formation energy", "method": {"name": "r²SCAN+rVV10", "program": "dft", "known_error": "On compounds with a large volume per atom in our tests, it missed measured formation enthalpies by 0.06 eV per atom and volumes by 1.7% on average. Its competing phases and elements may have used any of our builds. Put on one zero, their energies agreed within 0.13 meV per atom in nine of ten, but about one magnetic run in fifty ended in another state."}, "notes": ["A learned potential took the relaxation's first steps, and DFT finished it. No distortion of lower symmetry was looked for, except any that an order of spins or orbitals brings, so the crystal may be unstable against one.", "The values with spin–orbit coupling rest on a further run, with no atom moved and the spins started along c. All the others leave it out.", "The hull is built from a list of measured and predicted phases of these elements, in the same method. Most of those were relaxed by a learned potential and then loosely by DFT, which in a few left the potential's cell as it was.", "The states at the Fermi level are averaged over about 0.1 eV.", "Our list of phases has no other structure of this formula, so none was compared.", "r²SCAN+rVV10 can give a metal moments that are too large, or that the real one lacks, and can choose the wrong order."], "values": {"formation_energy_eV_per_atom": -1.182, "energy_above_hull_meV_per_atom": 110, "cohesive_energy_eV_per_atom": 4.44, "band_gap_eV": 0.0, "states_at_fermi_level_per_eV_per_atom": 0.76, "unenhanced_sommerfeld_coefficient_mJ_per_K2_per_mol_of_atoms": 1.79, "density_g_per_cm3": 6.27, "volume_Å3_per_atom": 34.86, "magnetic_order": "antiferromagnetic", "kind_of_order_is_decided_in_this_method": true, "net_moment_μB_per_formula_unit": 0.0, "formation_energy_with_spin_orbit_eV_per_atom": -1.185, "band_gap_with_spin_orbit_eV": 0.0, "states_at_fermi_level_with_spin_orbit_per_eV_per_atom": 0.76, "dimensions_of_bonding": 3, "is_polar": false, "nearest_neighbours_Å": {"La–Sb": 3.37, "Ba–Sb": 3.43}, "neighbours": {"Ba": "4 Sb at 3.43 Å, 8 La at 4.06 Å and 2 Ba at 4.31 Å", "La": "6 Sb (2 at 3.37 and 4 at 3.43 Å), 1 La at 3.73 Å and 4 Ba at 4.06 Å", "Sb": "6 La (2 at 3.37 and 4 at 3.43 Å) and 2 Ba at 3.43 Å"}, "shortest_distances_of_other_pairs_Å": {"Sb–Sb": 3.8}, "lowest_mixture_of_other_formulas": [{"formula": "Ba3LaSb3", "space_group": "R3c", "share_of_atoms": 0.467, "formation_energy_eV_per_atom": -1.398, "structure_is_from": "our own calculations"}, {"formula": "La2Sb", "space_group": "I4/mmm", "share_of_atoms": 0.3, "formation_energy_eV_per_atom": -1.091, "structure_is_from": "the Materials Project"}, {"formula": "La4Sb3", "space_group": "I-43d", "share_of_atoms": 0.233, "formation_energy_eV_per_atom": -1.338, "structure_is_from": "the Materials Project"}], "energy_above_that_mixture_meV_per_atom": 110}, "structure": {"cell": {"a": 8.995, "c": 4.309}, "sites": [["Ba", "2a", 0, 0, 0], ["La", "4h", 0.1465, 0.6465, 0.5], ["Sb", "4g", 0.3505, 0.8505, 0]], "relaxed_in": "r²SCAN+rVV10", "before_relaxation": {"source": "a calculated one from the Alexandria database", "space_group": "P4/mbm", "cell": {"a": 9.034, "c": 4.312}, "sites": [["Ba", "2a", 0, 0, 0], ["La", "4h", 0.1488, 0.6488, 0.5], ["Sb", "4g", 0.3529, 0.8529, 0]]}}, "notes_on_the_results": {"notes": ["The formation energy is relative to bcc Ba, double hcp La and rhombohedral Sb."]}, "run_times": {"relaxation_and_ground_state": ["The learned potential PET-MAD, first guess at the structure, which DFT may not use (10 atoms): 8 s on 4 vCPUs (Intel Xeon).", "r²SCAN+rVV10 single point, 5 runs (10 atoms): from 31 s (90 k-points, light settings) to 63 s (108 k-points, spin-polarised, light settings) on 4 vCPUs (Intel Xeon), summing to 3.9 min.", "r²SCAN+rVV10 single point, 13 runs (spin-polarised): from 6 s (10 atoms, 90 k-points, light settings) to 37 s (20 atoms, 45 k-points, light settings) on 16 vCPUs, summing to 4.5 min.", "r²SCAN+rVV10 relaxation (10 atoms, 108 k-points, spin-polarised, 6 steps): 21 s on 16 vCPUs (AMD EPYC).", "r²SCAN+rVV10 single point with band energies (20 atoms, 128 k-points, bands at 42 k-points, spin-polarised): 47 s on 16 vCPUs (AMD EPYC).", "r²SCAN+rVV10 single point with density of states (20 atoms, 36 k-points, 288-point k-mesh for the density of states, spin-polarised): 23 s on 16 vCPUs (AMD EPYC).", "r²SCAN+rVV10+SOC single point with density of states (20 atoms, 36 k-points, 288-point k-mesh for the density of states): 4.3 min on 16 vCPUs (Intel Xeon).", "Together these used 3.0 vCPU-hours."]}}